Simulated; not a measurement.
{"material": "amorphous SiO₂/largely crystalline HfO₂ with an oxide layer of 75% Lu and 25% Ga", "family": "dipole layers between amorphous silica and largely crystalline hafnia", "design": {"dopant": "Ga", "codopant": "Lu", "share": 75}, "added_cations_1e14_per_cm2": {"Ga": 1.81, "Lu": 5.44}, "method": "Learned potentials made this structure. NEP89 quenched the two films, and PET-MAD relaxed them, and then, with every mass set to 25 u, melted the middle of the stack at 5000 K, held it at 3200 K for 4.5 ps, cooled it to 1400 K in 9 ps and then to 100 K, and relaxed it. r²SCAN at 500 eV (PAW, Γ point, dipole correction) then relaxed it for up to 12 steps, towards 0.12 eV/Å. Atoms tagged 0 stayed where the potentials put them, and those tagged 2 moved as one body. The undoped stacks' and crystalline oxides' values were calculated beforehand in the DFT code, with the same PAW files. A threshold shift is the vacuum step of a blank, which is the same stack with a layer of HfO₂, less this stack's.", "check_against_measurements": "This method missed its check: for six elements, differences between mean shifts were 0.32 V off, where 0.25 was allowed and predicting no change gives 0.44. That supports a large change's direction, and not its size. The other quantities are unchecked. No measured shift was compared for Ga. No measured shift was compared for Lu.", "limits": "There is no silicon channel, gate metal or fixed charge, and the layer was put at the interface by hand. The potentials have no explicit long-range electrostatics. PET-MAD's energies favour large dipoles more than r²SCAN's do, so it probably exaggerates differences between layers. The slab's free faces can set its gap. The melt's height is fixed by an assumed volume for each oxide, which the added thickness mostly repeats.", "note": "This is one small glass. Its step scatters from glass to glass by 0.6 to 1.2 V, depending on the layer, so only the mean of many is a prediction. A state's shares are as the DFT code divides it among the atoms, and another division would give other shares.", "zero_of_the_shifts": "The blank only adds HfO₂ to HfO₂, which should shift nothing, yet its vacuum step lies 0.26 ± 0.05 V from that of the stack with no layer, for an unknown cause. So the zero of these shifts is unsure by about that much, and those from the blank were mostly more negative than the measured ones. This layer's mean shift is negative from the blank and positive from the stack with no layer, so the calculation doesn't show which way it moves a threshold.", "threshold_shift_of_all_cells_V": {"mean": -0.138, "standard_error": 0.07, "cells": 128, "mean_from_the_stack_with_no_layer": 0.127}, "r2SCAN": {"vacuum_step_hafnia_less_silica_eV": -0.642, "slab_gap_eV": 3.868, "highest_filled_state_shares": {"O": 0.94, "Si": 0.0, "Hf": 0.05, "Ga": 0.0, "Lu": 0.0}, "lowest_empty_state_shares": {"O": 0.59, "Si": 0.06, "Hf": 0.27, "Ga": 0.02, "Lu": 0.06}, "threshold_shift_V": -0.858, "largest_force_left_eV_per_angstrom": 0.076, "dopants": {"Ga": {"effective_coordination_number": 4.44, "oxygen_bond_angstrom": 1.895, "share_of_its_oxygens_on_Si": 0.12, "share_of_its_oxygens_on_Hf": 0.62}, "Lu": {"effective_coordination_number": 5.38, "oxygen_bond_angstrom": 2.227, "share_of_its_oxygens_on_Si": 0.45, "share_of_its_oxygens_on_Hf": 0.61}}, "Si_O_Si_bridges": 41, "oxygens_on_one_Si": 14, "O_O_bonds": 0}, "structure_from_the_learned_potentials": {"cell_angstrom": [10.5, 10.5, 29.0], "elements": "O Si O O O O Si O O O Si O O O Si O O Si O Si O Si O O O Si O Si Si O Si Si O O O O Si O O O O O Si O O O O O Si Si Si Si O O O O O O O O Si O O Si Si Si O O Si O Si O O Hf O Hf Hf Hf Hf O Hf O Hf Hf O O Hf O Hf O Hf O Hf O O Hf O O O Hf O Hf O O O O O O O O O O Hf O O O O O O O O O O O Hf Hf Hf O Hf O O Hf O O O O Hf O Hf O Hf O O O Ga O Lu O O O O O O O Ga Lu O Lu O Lu O O Lu Lu", "tags": "01010000100110100100010101110100001000111101111011010101101111101001001111221122122112121211222211111221222112212122211112221221111212111222212111111111111111111111", "positions_angstrom": [[2.121, 7.28, 5.233], [6.186, 8.515, 9.995], [10.264, 1.556, 7.968], [3.193, 0.229, 14.924], [2.691, 8.242, 7.722], [8.355, 8.876, 6.788], [4.831, 10.38, 6.117], [0.05, 10.174, 6.007], [7.205, 1.377, 12.362], [6.27, 8.581, 8.356], [0.687, 0.964, 6.744], [2.043, 9.706, 11.347], [3.162, 3.872, 11.502], [10.127, 7.461, 5.604], [0.534, 6.89, 11.32], [0.096, 8.623, 8.02], [5.405, 4.219, 6.383], [5.451, 5.644, 10.178], [1.073, 3.748, 7.573], [0.381, 2.865, 8.727], [3.674, 9.359, 5.538], [9.781, 4.139, 11.138], [3.021, 3.514, 5.71], [6.445, 6.92, 10.47], [0.8, 4.905, 5.249], [1.696, 0.977, 14.925], [6.878, 5.89, 15.67], [4.59, 0.505, 14.02], [0.868, 6.426, 5.817], [5.978, 4.294, 10.794], [1.425, 3.586, 5.998], [3.498, 0.993, 8.339], [4.831, 1.484, 5.643], [4.603, 10.494, 7.709], [7.337, 9.123, 10.92], [6.742, 6.724, 6.626], [9.913, 8.779, 6.558], [4.023, 2.496, 7.942], [3.564, 0.762, 9.941], [4.028, 5.406, 13.318], [10.04, 0.781, 11.658], [7.417, 3.522, 14.528], [6.857, 8.356, 6.87], [4.014, 6.16, 10.768], [1.757, 6.194, 12.153], [9.753, 3.663, 9.586], [8.7, 7.454, 16.912], [1.055, 6.288, 7.436], [3.19, 5.454, 11.946], [7.797, 5.131, 14.517], [1.317, 7.613, 8.326], [1.059, 0.281, 12.102], [0.813, 2.128, 5.595], [10.227, 8.078, 12.002], [2.126, 0.716, 7.487], [4.288, 0.008, 12.503], [2.04, 1.574, 12.139], [6.137, 9.443, 5.874], [8.738, 3.214, 12.005], [1.214, 7.187, 9.875], [3.668, 10.081, 11.06], [0.658, 3.74, 11.844], [7.057, 5.652, 13.144], [5.452, 5.758, 6.996], [8.793, 1.554, 12.459], [3.242, 7.932, 6.205], [4.287, 6.706, 6.39], [4.647, 8.951, 10.444], [4.372, 2.923, 6.398], [5.309, 5.519, 8.603], [1.913, 2.915, 11.283], [9.712, 5.772, 11.22], [4.34, 2.157, 19.477], [6.039, 8.498, 19.605], [2.579, 3.446, 21.746], [4.33, 4.86, 22.232], [4.967, 5.994, 14.941], [9.512, 3.41, 19.709], [4.329, 10.108, 22.245], [6.084, 5.972, 21.951], [7.742, 0.491, 18.155], [9.578, 3.442, 21.75], [0.829, 4.858, 22.232], [2.751, 8.566, 19.588], [5.97, 4.537, 18.181], [2.579, 0.72, 21.949], [9.562, 8.636, 19.663], [4.328, 8.734, 23.717], [9.668, 9.703, 14.891], [7.826, 3.485, 23.704], [1.021, 0.603, 18.276], [5.172, 2.041, 14.048], [9.58, 2.192, 23.334], [2.579, 8.694, 21.762], [4.326, 3.488, 23.702], [0.83, 10.106, 22.245], [8.279, 8.532, 14.118], [7.942, 7.432, 19.64], [2.109, 2.281, 17.703], [4.349, 5.855, 18.454], [9.646, 10.215, 18.272], [7.831, 4.858, 22.235], [0.829, 6.292, 23.762], [0.742, 0.399, 16.12], [4.33, 1.049, 23.762], [6.077, 3.448, 21.748], [6.077, 8.696, 21.762], [0.765, 4.606, 20.156], [7.808, 4.594, 20.147], [0.83, 1.048, 23.764], [0.832, 3.487, 23.702], [0.609, 2.059, 19.663], [2.58, 7.439, 23.341], [7.862, 2.142, 19.363], [7.835, 6.292, 23.765], [9.579, 0.715, 21.954], [6.082, 0.72, 21.951], [9.616, 4.688, 18.166], [0.913, 0.006, 13.721], [6.886, 1.878, 16.911], [9.026, 1.15, 14.047], [9.581, 5.97, 21.947], [9.578, 8.692, 21.76], [4.33, 6.293, 23.761], [5.997, 3.224, 19.646], [7.828, 10.106, 22.247], [6.08, 2.196, 23.332], [3.982, 5.062, 16.276], [2.599, 3.145, 19.607], [8.187, 10.328, 16.105], [7.752, 9.931, 20.073], [2.58, 2.197, 23.331], [4.346, 9.736, 20.096], [2.578, 5.972, 21.946], [2.996, 7.346, 17.874], [0.966, 9.83, 20.076], [7.087, 1.455, 15.061], [7.83, 1.047, 23.767], [9.581, 7.438, 23.341], [0.83, 8.734, 23.717], [6.081, 7.441, 23.343], [5.929, 7.167, 17.896], [7.825, 8.732, 23.718], [4.326, 4.587, 20.143], [10.052, 6.711, 15.879], [4.554, 7.833, 15.341], [8.132, 7.602, 12.173], [2.511, 4.762, 18.387], [5.828, 10.283, 14.804], [9.333, 5.548, 14.632], [1.578, 2.5, 9.756], [0.944, 5.75, 16.597], [6.299, 9.658, 17.904], [1.762, 2.538, 14.797], [0.772, 5.688, 18.527], [6.336, 3.35, 12.547], [4.383, 7.236, 19.958], [2.152, 3.963, 16.335], [0.532, 8.262, 15.412], [2.608, 8.522, 16.225], [2.491, 9.804, 17.932], [0.6, 7.384, 19.232], [7.726, 5.854, 18.189], [6.78, 8.46, 16.138]]}, "structure_after_r2SCAN": {"cell_angstrom": [10.5, 10.5, 29.0], "elements": "O Si O O O O Si O O O Si O O O Si O O Si O Si O Si O O O Si O Si Si O Si Si O O O O Si O O O O O Si O O O O O Si Si Si Si O O O O O O O O Si O O Si Si Si O O Si O Si O O Hf O Hf Hf Hf Hf O Hf O Hf Hf O O Hf O Hf O Hf O Hf O O Hf O O O Hf O Hf O O O O O O O O O O Hf O O O O O O O O O O O Hf Hf Hf O Hf O O Hf O O O O Hf O Hf O Hf O O O Ga O Lu O O O O O O O Ga Lu O Lu O Lu O O Lu Lu", "tags": "01010000100110100100010101110100001000111101111011010101101111101001001111221122122112121211222211111221222112212122211112221221111212111222212111111111111111111111", "positions_angstrom": [[2.121, 7.28, 5.233], [6.254, 8.512, 9.992], [10.264, 1.556, 7.968], [3.3, 0.228, 14.865], [2.691, 8.242, 7.722], [8.355, 8.876, 6.788], [4.831, 10.38, 6.117], [0.05, 10.174, 6.007], [7.302, 1.339, 12.294], [6.27, 8.581, 8.356], [0.687, 0.964, 6.744], [2.133, 9.676, 11.32], [3.213, 3.871, 11.399], [10.127, 7.461, 5.604], [0.605, 6.887, 11.33], [0.096, 8.623, 8.02], [5.405, 4.219, 6.383], [5.526, 5.646, 10.172], [1.073, 3.748, 7.573], [0.381, 2.865, 8.727], [3.674, 9.359, 5.538], [9.845, 4.143, 11.142], [3.021, 3.514, 5.71], [6.527, 6.917, 10.444], [0.8, 4.905, 5.249], [1.806, 0.982, 14.849], [7.026, 5.845, 15.675], [4.702, 0.512, 13.983], [0.868, 6.426, 5.817], [6.09, 4.297, 10.758], [1.425, 3.586, 5.998], [3.498, 0.993, 8.339], [4.831, 1.484, 5.643], [4.603, 10.494, 7.709], [7.422, 9.123, 10.889], [6.742, 6.724, 6.626], [9.913, 8.779, 6.558], [4.023, 2.496, 7.942], [3.617, 0.762, 9.934], [4.062, 5.317, 13.313], [10.129, 0.767, 11.592], [7.558, 3.523, 14.438], [6.857, 8.356, 6.87], [4.112, 6.169, 10.8], [1.833, 6.186, 12.145], [9.784, 3.692, 9.582], [8.855, 7.505, 16.761], [1.055, 6.288, 7.436], [3.259, 5.424, 11.932], [7.892, 5.135, 14.468], [1.317, 7.613, 8.326], [1.142, 0.264, 12.048], [0.813, 2.128, 5.595], [10.315, 8.092, 11.999], [2.126, 0.716, 7.487], [4.386, 0.013, 12.47], [2.126, 1.558, 12.082], [6.137, 9.443, 5.874], [8.803, 3.206, 11.98], [1.25, 7.179, 9.869], [3.744, 10.074, 11.045], [0.725, 3.729, 11.83], [7.005, 5.685, 13.176], [5.452, 5.758, 6.996], [8.884, 1.534, 12.404], [3.242, 7.932, 6.205], [4.287, 6.706, 6.39], [4.723, 8.943, 10.442], [4.372, 2.923, 6.398], [5.309, 5.519, 8.603], [1.965, 2.902, 11.241], [9.781, 5.776, 11.229], [4.484, 2.198, 19.372], [6.18, 8.526, 19.498], [2.713, 3.48, 21.628], [4.463, 4.895, 22.114], [5.152, 6.005, 14.816], [9.644, 3.447, 19.598], [4.463, 10.142, 22.128], [6.218, 6.007, 21.834], [7.879, 0.522, 18.088], [9.712, 3.477, 21.632], [0.963, 4.892, 22.114], [2.909, 8.615, 19.478], [6.11, 4.578, 18.079], [2.713, 0.755, 21.832], [9.706, 8.671, 19.548], [4.462, 8.768, 23.6], [9.785, 9.703, 14.854], [7.959, 3.519, 23.587], [1.165, 0.635, 18.178], [5.27, 2.047, 13.998], [9.714, 2.226, 23.216], [2.712, 8.728, 21.644], [4.46, 3.523, 23.585], [0.964, 10.14, 22.128], [8.362, 8.57, 14.068], [8.079, 7.486, 19.505], [2.272, 2.303, 17.588], [4.49, 5.887, 18.336], [9.785, 10.256, 18.166], [7.965, 4.892, 22.118], [0.963, 6.326, 23.645], [0.838, 0.438, 16.042], [4.464, 1.084, 23.644], [6.21, 3.482, 21.63], [6.211, 8.73, 21.644], [0.891, 4.659, 20.027], [7.954, 4.644, 20.023], [0.964, 1.082, 23.646], [0.966, 3.521, 23.585], [0.743, 2.1, 19.544], [2.714, 7.473, 23.224], [7.998, 2.185, 19.264], [7.969, 6.326, 23.648], [9.713, 0.749, 21.837], [6.215, 0.755, 21.834], [9.744, 4.695, 18.016], [1.016, 0.001, 13.664], [6.991, 1.912, 16.844], [9.148, 1.156, 13.984], [9.714, 6.005, 21.83], [9.711, 8.726, 21.643], [4.463, 6.328, 23.644], [6.137, 3.265, 19.539], [7.962, 10.14, 22.13], [6.214, 2.23, 23.215], [4.169, 5.104, 16.173], [2.75, 3.183, 19.496], [8.305, 10.375, 16.036], [7.887, 9.975, 19.963], [2.714, 2.231, 23.214], [4.48, 9.778, 19.97], [2.712, 6.007, 21.829], [3.123, 7.37, 17.764], [1.115, 9.857, 19.954], [7.216, 1.465, 15.022], [7.964, 1.081, 23.65], [9.715, 7.473, 23.224], [0.964, 8.768, 23.6], [6.215, 7.476, 23.225], [6.062, 7.214, 17.781], [7.959, 8.767, 23.601], [4.45, 4.626, 20.021], [10.189, 6.717, 15.744], [4.721, 7.837, 15.211], [8.211, 7.602, 12.166], [2.648, 4.794, 18.255], [5.941, 10.298, 14.761], [9.41, 5.63, 14.439], [1.589, 2.474, 9.729], [1.076, 5.738, 16.429], [6.431, 9.703, 17.813], [1.897, 2.538, 14.68], [0.896, 5.697, 18.379], [6.414, 3.305, 12.503], [4.524, 7.27, 19.843], [2.338, 3.98, 16.206], [0.678, 8.269, 15.3], [2.758, 8.532, 16.116], [2.626, 9.831, 17.804], [0.681, 7.398, 19.058], [7.864, 5.888, 18.067], [6.883, 8.499, 16.057]]}, "run_times": ["melt and quench of 2 cells with the learned potential PET-MAD, 64 runs (164 atoms): 2,304 to 6,166 s each on 4 vCPUs (AMD EPYC, Intel Xeon).", "r²SCAN relaxation, 128 runs (164 atoms): 111 to 1,505 s each on 16 vCPUs (AMD EPYC, Intel Xeon).", "HSE06 single point, 4 runs (164 atoms): 470 to 1,416 s each on 16 vCPUs (AMD EPYC, Intel Xeon)."]}